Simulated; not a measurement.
{"formula": "Sn0.881S0.119O2", "space_group": "P4_2/mnm", "property": "random alloy", "of": {"alloy": "Sn1-xSxO2", "x": 0.119}, "method": {"name": "r²SCAN on a special quasirandom cell of 126 atoms, at 0 K and without the entropy of mixing; the gap is HSE06's without spin–orbit coupling, self-consistent on one k-point, plus what a dense mesh adds in the end members, and with degenerate band edges averaged", "program": "The DFT code, and icet 4.0 for the arrangement", "known_error": "In our tests on 31 oxides and halides of Zn, Cd, Ga, In, Ge, Sn or Sb, HSE06's gap was nearly always narrower than the measured one, by 0.55 eV on average."}, "notes": ["In our tests two codes' mixing energies differed by up to 1.3 meV per atom, which here would be 0.04 eV in the interaction parameter.", "The distances are means over each shared site's 6 nearest atoms."], "caution": "Some of these results are doubtful; see the notes after them.", "structure": {"cell": {"a": 4.774, "c": 3.213}, "sites": [[{"Sn": 0.881, "S": 0.119}, "2a", 0, 0, 0], ["O", "4f", 0.3059, 0.3059, 0]], "relaxed_in": "r²SCAN", "starting_structure": "one between the relaxed SnO2 and SO2, both begun in the structure of SnO2, which is a measured one from the Crystallography Open Database"}, "values": {"band_gap_eV": 2.28, "band_gap_with_spin_orbit_eV": 2.28, "gap_type": null, "bowing_at_this_x_eV": null, "end_members_gaps_in_this_structure_eV": {"SnO2": 2.84}, "mixing_energy_meV_per_atom": -41.9, "interaction_parameter_eV_per_shared_site": -1.197, "formation_energy_eV_per_atom": -1.666, "density_g_per_cm3": 6.37, "volume_Å3_per_atom": 12.2, "volume_above_vegards_law_percent": 2.8, "mean_nearest_neighbour_distances_Å": {"Sn–O": 2.08, "S–O": 2.08}}, "ground_state": {"method": "r²SCAN", "program": "dft", "energy_above_hull_meV_per_atom": 118}, "notes_on_the_results": {"notes": ["The valence top has only 2% of its weight at Γ, unlike an end member's, so the gap counts as neither direct nor indirect. It may be narrower in a larger cell.", "The bowing has no value, since SO2 has no gap in this structure.", "By a learned potential, SO2 would distort in this structure and gain 1134 meV per atom. Its energy and volume leave that out, while the alloy's cell was free to distort, so the mixing energy may be too low, and the departure from Vegard's law may be the distortion's.", "Among measured and predicted phases the hull is of SnO2 (P4_2/mnm), Sn(SO4)2 (Pbca) and S, and lies 160 meV per atom below the end members in this structure, from which the mixing energy is taken.", "The structure is the supercell's average, in SnO2's symmetry, and the atoms lie up to 0.60 Å from its sites. A learned potential took the relaxation's first steps, and DFT finished it.", "The formation energy is relative to orthorhombic S₈, grey Sn and O₂ molecules."]}, "run_times": {"this_property": ["r²SCAN single point, 4 runs (6 atoms): from 4 s (72 k-points) to 11 s (168 k-points) on 4 vCPUs, summing to 29 s.", "r²SCAN relaxation (6 atoms, 175 k-points, 5 steps): 5 s on 4 vCPUs (Intel Xeon).", "r²SCAN single point with band energies, 2 runs (6 atoms, 175 k-points): 4 s (bands at 3 k-points) and 9 s (bands at 93 k-points) on 4 vCPUs (Intel Xeon).", "r²SCAN+SOC single point with band energies (6 atoms, 72 k-points, bands at 9 k-points): 6 s on 4 vCPUs (Intel Xeon).", "The learned potential PET-MAD, first guess at the structure, which DFT may not use (6 atoms): 14 s on 4 vCPUs (AMD EPYC).", "r²SCAN single point, 6 runs (6 atoms): from 3 s (252 k-points, light settings) to 7 s (1,408 k-points) on 4 vCPUs (Intel Xeon), summing to 27 s.", "r²SCAN relaxation, 3 runs (6 atoms): from 4 s (216 k-points, 2 steps) to 10 s (576 k-points, 9 steps) on 4 vCPUs (Intel Xeon), summing to 21 s.", "r²SCAN relaxation, 2 runs: 8 s (6 atoms, 1,408 k-points, 7 steps) and 3.2 min (126 atoms, 2×2×2 k-mesh, 9 steps) on 16 vCPUs.", "r²SCAN single point with band energies, 2 runs (6 atoms): 4 s (21 k-points, bands at 3 k-points) and 8 s (686 k-points, bands at 318 k-points) on 4 vCPUs (Intel Xeon).", "r²SCAN single point with band energies (126 atoms, 1 k-point, bands at 1 k-point): 21 s on 16 vCPUs (Intel Xeon).", "The learned potential PET-MAD, relaxations of the shaken end members, with the choice of their supercell (126 atoms): 3.5 min on 4 vCPUs (Intel Xeon).", "HSE06 single point with band energies, 3 runs (6 atoms, bands at 3 k-points): from 5 s (175 k-points) to 7 s (250 k-points) on 16 vCPUs (Intel Xeon), summing to 18 s.", "icet and the learned potential PET-MAD, search for a special quasirandom structure, and its relaxation to start DFT from (126 atoms): 76 s on 4 vCPUs (Intel Xeon).", "r²SCAN+SOC single point with band energies (6 atoms, 21 k-points, bands at 3 k-points): 6 s on 4 vCPUs (Intel Xeon).", "r²SCAN+SOC single point with band energies (126 atoms, 1 k-point, bands at 1 k-point): 99 s on 16 vCPUs (Intel Xeon).", "HSE06 single point with unfolded bands (126 atoms, 1 k-point, bands at 1 k-point): 12 min on 16 vCPUs (AMD EPYC).", "Together these used 5.2 vCPU-hours.", "Of these, the runs added for a random alloy's supercell (methods run: r²SCAN, a learned potential, HSE06, r²SCAN+SOC) used 5.2 vCPU-hours.", "A calculation may also rest on runs that weren't added for it.", "Its runs, timed or not, include those on its pure end members."]}}